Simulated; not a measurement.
{"formula": "PtIn5", "space_group": "I4/mcm", "property": "electric field gradients and quadrupole couplings", "method": {"name": "r²SCAN", "program": "dft", "known_error": "These runs use's own PAW data, which differ from the ground state's."}, "notes": ["The gradients are for atoms at rest. Vzz is the tensor's principal value of largest size. A coupling is the size of eQVzz/h, for the isotope's tabulated quadrupole moment Q (Stone, IAEA, INDC(NDS)-0833, 2021). A site's number counts its element's sites in the structure's order.", "Spin–orbit coupling is left out, which can move the gradients at and beside Pt and In. In our tests it moved some heavy elements' by next to nothing, and Bi's in Bi₂Se₃ by over half.", "We haven't compared a gradient at Pt with measurement, so the known error doesn't cover it."], "caution": "Some of these results are doubtful; see the notes after them.", "values": {"sites": {"Pt": {"Vzz_1e21_V_per_m2": 3.52, "asymmetry": 0.0, "Vzz_axis": "along c (towards a neighbouring In)"}, "In1": {"Vzz_1e21_V_per_m2": -19.0, "asymmetry": 0.0, "isotope": "115In", "quadrupole_coupling_size_MHz": 356, "highest_NQR_line_MHz": 59.3}, "In2": {"Vzz_1e21_V_per_m2": 2.84, "asymmetry": 0.56, "isotope": "115In", "quadrupole_coupling_size_MHz": 53.1, "highest_NQR_line_MHz": 8.62}}}, "structure": {"cell": {"a": 7.097, "c": 11.021}, "sites": [["Pt", "4a", 0, 0, 0.25], ["In", "4c", 0, 0, 0], ["In", "16l", 0.1501, 0.6501, 0.1423]], "relaxed_in": "r²SCAN", "starting_structure": "a calculated one from the Alexandria database"}, "ground_state": {"method": "r²SCAN", "program": "dft", "energy_above_hull_meV_per_atom": 39, "magnetic_order": "none"}, "notes_on_the_results": {"notes": ["At Pt, a coarser mesh of k-points changes the gradient by 15%.", "By Löwdin's projections in the DFT code, Pt's d orbitals hold 9.05 electrons, and dxy + dx²−y² − (dxz + dyz)/2 − dz² is +0.02, with z along the axis of Vzz. These counts move charge from anions to cations, so they compare only between sites with like neighbours, and to about 0.03 electron. A positive imbalance makes Vzz more positive, but uneven p orbitals, which aren't counted, often outweigh it.", "The gradient at Pt is what is left of large parts that cancel.", "At In1 and In2, a coarser mesh of k-points may change the gradient by up to a quarter, or by 0.04 × 10²¹ V/m² where it is small.", "The remaining notes are on the crystal's structure and ground state.", "The crystal's relaxation began in space group C2/m with 12 atoms in the primitive cell, and ended within 0.03 Å of the higher symmetry of space group I4/mcm."]}, "run_times": {"this_property": ["r²SCAN single point with electric field gradients (12 atoms, 9×9×9 k-mesh): 19 s on 16 vCPUs (Intel Xeon).", "r²SCAN single point with electric field gradients on a coarser k-mesh as a check (12 atoms, 300 k-points): 42 s on 4 vCPUs (Intel Xeon).", "r²SCAN single point (12 atoms, 300 k-points): 23 s on 16 vCPUs (AMD EPYC).", "Together these used 14 vCPU-minutes."]}}